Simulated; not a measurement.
{"formula": "Sr2CuRhO6", "space_group": "I4/m", "property": "magnetic ground state among collinear orders", "method": {"name": "r²SCAN", "program": "dft", "known_error": "On oxides and halides that come out as metals without a U in our tests, it told rightly whether a magnet has a net moment or is an antiferromagnet in 25 of 44, and gave moments to 32 of 38 that have no magnetic order. Its competing phases and elements may have used any of our builds. Put on one zero, their energies agreed within 0.13 meV per atom in nine of ten, but about one magnetic run in fifty ended in another state."}, "notes": ["The moments are spins alone, and a site's is that within a sphere whose radius is about 0.4 of its atom's shortest bond. That holds only a third to three quarters of a 4d or 5d ion's spin.", "A label such as O1 counts that element's sites, in the structure's order.", "Without a U, r²SCAN can turn an insulating oxide or halide with moments into a metal.", "r²SCAN can give a metal moments that are too large, or that the real one lacks, and can choose the wrong order."], "caution": "Some of these results are doubtful; see the notes after them.", "values": {"magnetic_order": "ferromagnetic", "kind_of_order_is_decided_in_this_method": true, "net_moment_μB_per_formula_unit": 4.0, "magnetisation_T": 0.39, "site_moments_μB": {"Cu": 0.79, "Rh": 1.16, "O1": 0.25, "O2": 0.28}, "spin_polarisation_at_fermi_level_percent": -100, "whole_band_gap_of_the_insulating_spin_eV": 2.22, "list_of_orders": [{"order": "parallel spins", "energy_meV_per_magnetic_atom": 0}, {"order": "spins opposed in none of the Cu–Rh pairs at 3.84 Å and all at 4.06 Å", "energy_meV_per_magnetic_atom": 9.0}, {"order": "spins opposed in 1/4 of the Cu–Rh pairs at 3.84 Å and none at 4.06 Å", "energy_meV_per_magnetic_atom": 21}, {"order": "spins opposed in half of the Cu–Rh pairs at 3.84 Å and none at 4.06 Å", "energy_meV_per_magnetic_atom": 53}, {"order": "Cu opposed to Rh (spins opposed in all of the Cu–Rh pairs at 3.84 Å and all at 4.06 Å)", "energy_meV_per_magnetic_atom": 99}]}, "structure": {"cell": {"a": 5.428, "c": 8.121}, "sites": [["Sr", "4d", 0, 0.5, 0.25], ["Cu", "2a", 0, 0, 0], ["Rh", "2b", 0, 0, 0.5], ["O", "4e", 0, 0, 0.2602], ["O", "8h", 0.2031, 0.3004, 0]], "relaxed_in": "r²SCAN", "starting_structure": "a calculated one from the Alexandria database"}, "ground_state": {"method": "r²SCAN", "program": "dft", "energy_above_hull_meV_per_atom": 25}, "notes_on_the_results": {"notes": ["By their coarse meshes of k-points, the list's energies can be several meV off.", "The polarisation is averaged over about 0.1 eV, and is negative since it favours the minority spin.", "The pairs that O bridges at over 140° are Cu–O–Rh at 3.84 Å (158°) and 4.06 Å (180°).", "This is the lowest state found from 14 collinear starts. The list's distances and energies, per Cu or Rh atom, are from rougher runs with fewer k-points, on the structure relaxed from parallel spins. With the two compared states relaxed and with the full k-points, the best other state lies 8.5 meV per Cu or Rh atom higher. The list leaves out further states, from +68 up.", "The Cu and Rh ions lie on a symmetry axis and, by a rough count from the net moment, may have their d level partly filled, and no run started from a Jahn–Teller distortion that alternates from ion to ion. So r²SCAN could have missed a gap that needs such a distortion, or an order of the orbitals or charges.", "It is a half-metal, with its gap in the majority spin.", "The ground state leaves out spin–orbit coupling, which is strong on Rh, and can change or remove the moments, and with them the order and any gap."]}}